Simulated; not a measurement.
{"formula": "Bi2SiO5", "space_group": "Cmc2_1", "property": "core-level binding energy in X-ray photoemission", "of": {"line": "O 1s"}, "method": {"name": "HSE06 without the valence electrons' spin–orbit coupling, with a core electron taken out of one atom in a supercell of 64 atoms, and the valence electrons relaxed (ΔSCF)", "program": "dft", "known_error": "In our tests without moments, this calculation in HSE06 missed 25 measured lines of B to Ti by 0.45 eV on average, mostly on the low side."}, "notes": ["The hole leaves the supercell charged. The DFT code adds 0.47 eV for its periodic images, with the electrons' permittivity of 4.2 to 4.8 that it gives in r²SCAN.", "Counted from the valence band's top, an energy tells as much of that top as of the atom's charge, and a spectrum that is counted from the Fermi level would lie higher.", "The sites of O are numbered as the structure lists them, and a value without a site is the mean over its atoms.", "The energies are the calculation's own, with no measured line to set their scale. In the supercell, the DFT code's search for a lower state of the electrons was off. Satellites, vibrations and surfaces are left out.", "The remaining notes are on the crystal's structure and ground state.", "With spin–orbit coupling a gap in r²SCAN is usually too narrow, so it needn't be nearer the real one than the gap without."], "values": {"binding_energy_from_the_valence_band_top_eV": 527.34, "binding_energy_from_the_valence_band_top_by_site_eV": {"O1": 528.71, "O2": 527.15, "O3": 526.84}, "counted_from": "the valence band's top"}, "structure": {"cell": {"a": 15.236, "b": 5.49, "c": 5.34}, "sites": [["Bi", "8b", 0.1654, 0.2186, 0], ["Si", "4a", 0, 0.3223, 0.4382], ["O", "4a", 0, 0.4777, 0.7036], ["O", "8b", 0.0909, 0.1741, 0.4179], ["O", "8b", 0.2512, 0.4864, 0.2248]], "relaxed_in": "r²SCAN", "starting_structure": "a calculated one from the Materials Project"}, "ground_state": {"method": "r²SCAN", "program": "dft", "energy_above_hull_meV_per_atom": 11, "magnetic_order": "none"}, "notes_on_the_results": {"notes": ["The same calculation in plain r²SCAN gives a mean of 528.57 eV. Part of that difference is the core's own, and alike in all of the element's crystals.", "The remaining notes are on the crystal's structure and ground state.", "Without spin–orbit coupling, a wide gap in r²SCAN of an oxide of Bi is typically within about 10% of the measured edge of absorption."]}, "run_times": {"this_property": ["HSE06 single point (16 atoms, 24 k-points): 17 s on 16 vCPUs (AMD EPYC).", "r²SCAN DFPT permittivity and Born charges with their ground state (16 atoms, 36 k-points, 36-point k-mesh for the density and further k-points of its own for the field's response): 9 s on 16 vCPUs (AMD EPYC).", "pydefect, image-charge correction: 2 s on 4 vCPUs (AMD EPYC).", "HSE06 ΔSCF core-level binding energy from a ground state and a spin-polarised core-hole run, 3 runs (64 atoms, 6 k-points): 9.6 to 12 min each on 32 vCPUs (AMD EPYC), summing to 33 min.", "r²SCAN single point (16 atoms, 24 k-points): 8 s on 4 vCPUs (AMD EPYC).", "r²SCAN ΔSCF core-level binding energy from a ground state and a spin-polarised core-hole run, 3 runs (64 atoms, 6 k-points): 36 to 70 s each on 16 vCPUs (AMD EPYC), summing to 2.9 min.", "Together these used 19 vCPU-hours."]}}